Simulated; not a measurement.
{"title": "ClF₃ breaking the Si–N back bond (to *NH) of (*N)₂(*NH)SiF, on β-Si₃N₄(0001) with 6.0 NH₂ and 6.0 NH per nm²", "sort": "cleavage of a back bond", "process": "chemical etching, by neutral molecules or atoms in a vacuum, with no ions, light or solvent", "equation": "(*N)₂(*NH)SiF + ClF₃(g) → (*N)₂SiF₂ + *NH(ClF₂)", "notation": "A star marks an atom that is bound to the rest of the solid, a dot a dangling bond, and (g) one molecule or atom in the gas.", "surface": "β-Si₃N₄(0001) with 6.0 NH₂ and 6.0 NH per nm². On the reacting Si atom, F took the place of NH₂.", "molecules": ["ClF₃, chlorine trifluoride"], "series": [{"series": "A molecule breaks one of a surface atom's bonds (the proton's relay: none; the surface: β-Si₃N₄(0001) with 6.0 NH₂ and 6.0 NH per nm²; the site: 1; the bond: to *NH (a back bond); the atom's end groups: F; the atom's bonds to the solid: 3)", "what_changes": "the etchant", "here": "ClF₃"}, {"series": "A molecule breaks one of a surface atom's bonds (the etchant: ClF₃; the proton's relay: none; the atom's end groups: F; the atom's bonds to the solid: 3; the kind of bond: one to the solid)", "what_changes": "the surface and its site, and where an atom has unlike bonds the one that breaks", "here": "β-Si₃N₄(0001) with 6.0 NH₂ and 6.0 NH per nm²; site 1; (*N)₂(*NH)SiF; bond to *NH (a back bond)"}, {"series": "A molecule breaks one of a surface atom's bonds (the etchant: ClF₃; the proton's relay: none; the surface: β-Si₃N₄(0001) with 6.0 NH₂ and 6.0 NH per nm²; the site: 1; the atom's end groups at first: F; the kind of bond: one to the solid; the earlier steps' gas: HF)", "what_changes": "the number of earlier steps on that atom", "here": "0, (*N)₂(*NH)SiF, bond to *NH (a back bond)"}], "method": {"slab": "The slab was cut from the bulk crystal, with five atomic planes. Its lowest layers are held at the bulk's places, and their cut bonds are capped with H. Its top was annealed with the learned potential PET-MAD-S 1.6, and r²SCAN+rVV10 then chose among several forms. For this record DFT relaxed all but the 60 held atoms of the slab's 157 (Si₄₅N₆₈H₄₃F), in a periodic cell of 13.16 by 13.16 Å at 120° (1.50 nm²) that is 22.5 Å high.", "dft": "Plane-wave PAW DFT, with a cutoff of 570 eV (around which the plane waves fade out), the Γ point alone, Gaussian smearing of 0.01 eV and a dipole correction. Each gas is one molecule in a box, at the same cutoff. Structures were converged on r²SCAN+rVV10's own forces, to 0.03 eV/Å unless a doubt says otherwise, by our optimiser, in which a learned potential only chooses the next point. Each energy is then a single point with a search for lower electronic states, magnetic ones included. The values in HSE06-D3(BJ), rev-vdW-DF2, RPBE and ωB97M-V are such single points on r²SCAN+rVV10's structures, and not those methods' own minima or saddles. RPBE has no dispersion term, so can put a state that dispersion binds, as it does a large adsorbed molecule, far too high.", "search": "Paths were searched with the potential PET-MAD (PET-MAD-S 1.6, learned from r²SCAN without spin), with D3(BJ) added. From 2 choices of reacting atoms it relaxed 128 poses with the bonds half made, tried to climb from 4 of them to saddles, and drove the bonds from 42 other starts, and found 0 paths. A path, or another reaction altogether, may exist. Beside those counts, a second search from 23 new starts, with another learned potential, offered DFT no further path. Paths that begin after some other reaction were refused. That was so for 6 of the first search's tries, so another reaction may come first. Products with no other broken bond were also sought from every side of the bond. A further try sought open lines along which to lead the etchant to the bond, but none looked promising in PET-MAD, so DFT followed none.", "zero_point_terms": "They are harmonic, from the vibrations of 12 atoms at and around the reacting bonds, with all the others held.", "warnings": "The optimiser's points go through the program's interface for dynamics, which can warn of a trajectory's energy whenever the search jumps to an unrelated structure. A real change of electronic state at a given structure shows against its single point, and is then listed as a doubt."}, "known_errors": ["Where 17 saddles from the same search were set against experiments, mostly for small molecules on silicon and metals, r²SCAN+rVV10's energy from the gas was off by 0.38 eV on average (70% of their mean size), and too low in 16. Against seven measured activation energies of eliminations from silanes, halodisilanes and germanes in the gas, r²SCAN+rVV10 with zero-point terms was off by 0.18 eV on average (8%), and missed our mark on the changes between like reactions (0.28 eV off, or about 100% of their mean size). On those molecules ωB97M-V (7%) and CCSD(T) (5%) met our marks. The highest step of one atom's removal didn't predict the measured activation energies of eight whole etches of Si and SiO₂, and missed our mark. Three of those, all by halogens or their atoms, had a stage for which no path to a stable product was found, and the other five were off by 0.8 eV on average (about 80%).", "In a random 44 steps with a whole barrier, a harder search from another seed moved that by a mean 0.04 eV (3%), and lowered no highest saddle by over 0.05 eV, but in two it found only a barrier 0.3 or 0.5 eV (5 or 48%) higher. Of eight with a partial or stray path, it lowered one by 1.05 eV (75% of those barriers' mean). Of 11 with no barrier, it gave a saddle in one. ", "Energies are electronic ones, extrapolated to no smearing, with no zero-point, thermal or entropy terms and no spin–orbit coupling. They hold for this slab and coverage, and the slab's size wasn't varied for this case."], "doubts": ["In this step both of the molecule's halves form new bonds. A step in which one atom is taken and the rest escapes as a radical wasn't searched, and may be easier.", "The crystal's own narrow channels run straight through the slab, to its held back."], "reacting_bonds": {"mechanism_searched": "The reacting Si atom gains F, and the N atom from which it parts gains ClF₂.", "where_the_product's_search_began": "directly", "bonds_to_form": ["Si85–F160", "N99–Cl158"], "bonds_to_break": ["F160–Cl158", "Si85–N99"]}, "outcome": "No path for this step was found, so the barrier is unknown. The search ended thus: “The search with the potential found no path.” The product is the lowest that a separate search with the potential found, relaxed by DFT. That was the first search's, and a lower one was then found.", "values": [{"quantity": "barrier", "definition": "No path was found.", "eV": null}, {"quantity": "reaction energy", "definition": "The energy of the surface after the step less that of the reactants apart. It's negative where the step releases energy.", "eV": {"r²SCAN+rVV10": 1.4, "HSE06-D3(BJ)": 1.63, "rev-vdW-DF2": 1.62, "RPBE": 3.44, "ωB97M-V": 1.45}, "agreement": "The slab's 4 methods with dispersion agree on the sign, and span 0.23 eV, or 16% of r²SCAN+rVV10's value. RPBE, without dispersion, has the same sign as r²SCAN+rVV10.", "zero_point_term_to_add_eV": {"r²SCAN+rVV10": 0.02}}, {"quantity": "reaction energy to the lowest product found", "definition": "The same equation's energy, to the lowest product of a separate search over sites and conformers, which a learned potential proposed and DFT relaxed. No path to that product was calculated. This case's series take this value. Its route or site: directly. In it Si85 is bonded to F157, F160, N94, N79 and N100; N99 is bonded to H132, Cl158 and Si72; Cl158 is bonded to N99, F159 and F161; F160 is bonded to Si85. The lowest product also has Si85–N100 formed, which its energy includes.", "eV": {"r²SCAN+rVV10": 1.34, "HSE06-D3(BJ)": 1.55, "rev-vdW-DF2": 1.54, "RPBE": 3.37, "ωB97M-V": 1.41}, "agreement": "The slab's 4 methods with dispersion agree on the sign, and span 0.21 eV, or 16% of r²SCAN+rVV10's value. RPBE, without dispersion, has the same sign as r²SCAN+rVV10."}], "states": {"about": "All of these are r²SCAN+rVV10's, unless a key names another method. An atom's number is its place in the cell, and a bonded neighbour is any atom within about 1.3 times the sum of the covalent radii, which at a saddle can be a mere contact. Energies count from the surface before the step, with any arriving gas far away. Stiff vibrations are the harmonic ones above 1300 cm⁻¹, of the atoms around the reacting bonds alone. A slab's gap and edges are those of the whole thin slab at its k-points, surface states and underside included, so they aren't the material's own. Where a molecule has no bound empty level, its LUMO is a state of its box. The dipole is the whole cell's, and is positive where its positive end is on top.", "in_order": [{"state": "the surface before the step", "is": "a minimum", "lengths_Å": {"Si85–N99": 1.7}, "stiff_vibrations_per_cm": [3403], "bonded_neighbours_Å": {"Si85": "F157 1.61, N99 1.70, N94 1.71, N79 1.72", "N99": "H132 1.02, Si85 1.70, Si72 1.72"}, "bader_charges_e": {"Si85": 3.26, "N99": -2.03}, "gap_eV": {"r²SCAN+rVV10": 3.89, "HSE06-D3(BJ)": 4.37}, "band_edges_from_the_vacuum_eV": {"r²SCAN+rVV10": {"highest_filled": -4.42, "lowest_empty": -0.54}, "HSE06-D3(BJ)": {"highest_filled": -5.02, "lowest_empty": -0.65}}, "dipole_e_Å": 0.61, "angles_deg": {"Si85–N99–Si72": 126}}, {"state": "the arriving gas", "is": "a molecule of ClF₃", "lengths_Å": {"F160–Cl158": 1.61}, "bonded_neighbours_Å": {"Cl158": "F160 1.61, F159 1.71, F161 1.71", "F160": "Cl158 1.61"}, "bader_charges_e": {"Cl158": 1.31, "F160": -0.37}, "homo_lumo_gap_eV": {"r²SCAN+rVV10": 3.45, "HSE06-D3(BJ)": 5.12}}, {"state": "the surface after the step", "is": "a minimum", "energy_eV": 1.4, "lengths_Å": {"Si85–F160": 1.66, "N99–Cl158": 1.68, "F160–Cl158": 2.66, "Si85–N99": 3.12}, "stiff_vibrations_per_cm": [3256], "bonded_neighbours_Å": {"Si85": "F160 1.66, F157 1.69, N94 1.76, N79 1.79, N100 1.90", "N99": "H132 1.03, Cl158 1.68, Si72 1.75", "Cl158": "N99 1.68, F161 1.80, F159 1.80", "F160": "Si85 1.66"}, "bader_charges_e": {"Si85": 3.27, "N99": -1.24, "Cl158": 0.86, "F160": -0.87, "sum over the atoms from the gas": -1.1}, "gap_eV": {"r²SCAN+rVV10": 2.53, "HSE06-D3(BJ)": 3.67}, "band_edges_from_the_vacuum_eV": {"r²SCAN+rVV10": {"highest_filled": -4.74, "lowest_empty": -2.21}, "HSE06-D3(BJ)": {"highest_filled": -5.35, "lowest_empty": -1.68}}, "dipole_e_Å": 0.34, "other_bonds_since_the_reactants": "Si85–N100 formed"}]}, "structures": {"about": "Positions in Å of the reacting groups and the atoms that hold them, with the vacuum along +z. The minima and saddles are r²SCAN+rVV10's. The slab is periodic in its plane, so two bonded atoms may be printed a cell apart.", "the surface before the step": "Si72 -1.16 2.40 11.56; N79 1.97 1.39 11.54; Si85 1.54 2.23 12.97; N94 2.19 3.80 13.17; N99 -0.15 2.40 12.95; N100 4.56 2.45 12.94; H132 -0.48 3.09 13.63; F157 2.03 1.41 14.26", "the surface after the step": "Si72 -1.25 2.35 11.56; N79 2.18 1.44 11.66; Si85 2.66 2.13 13.23; N94 2.41 3.86 12.98; N99 -0.46 2.20 13.12; N100 4.49 2.51 12.90; H132 -0.08 2.93 13.73; F157 3.29 0.77 14.00; Cl158 0.05 0.67 13.61; F159 -0.11 1.03 15.37; F160 1.85 2.31 14.67; F161 0.05 0.14 11.89"}, "run_times": ["r²SCAN+rVV10 relaxation, with the learned potential PET-MAD choosing the steps, 8 runs (157 to 161 atoms): 33 to 308 s each on 16 vCPUs (AMD EPYC, Intel Xeon).", "r²SCAN+rVV10 single point, with a search for lower electronic states, 12 runs (157 to 161 atoms): 48 to 348 s each on 16 vCPUs (AMD EPYC, Intel Xeon).", "search for the lowest product with the learned potential PET-MAD and D3(BJ), 2 runs (161 atoms): 495 to 1,128 s each on 16 vCPUs (AMD EPYC).", "search for the step's paths with the learned potential PET-MAD and D3(BJ), 2 runs (161 atoms): 4,654 to 16,115 s each on 16 vCPUs (AMD EPYC).", "starts for a second search with the learned potential PET-MAD and D3(BJ), 2 runs (161 atoms): 698 to 706 s each on 8 vCPUs (AMD EPYC, Intel Xeon).", "searches for saddles and their ends with a learned potential, and not DFT, 2 runs (161 atoms): 214 to 354 s each on one shared H100.", "r²SCAN+rVV10 relaxation of a molecule in the DFT code, with the learned potential PET-MAD choosing the steps (4 atoms): 16 s on 8 vCPUs (AMD EPYC).", "r²SCAN+rVV10 single point of a molecule in the DFT code, with a search for lower electronic states (4 atoms): 16 s on 8 vCPUs (AMD EPYC).", "rev-vdW-DF2 single point of a molecule in the DFT code, with a search for lower electronic states (4 atoms): 15 s on 8 vCPUs (AMD EPYC).", "RPBE single point of a molecule in the DFT code, with a search for lower electronic states (4 atoms): 6 s on 8 vCPUs (AMD EPYC).", "HSE06-D3(BJ) single point of a molecule in the DFT code, with a search for lower electronic states (4 atoms): 34 s on 8 vCPUs (Intel Xeon).", "ωB97M-V single point of a molecule in the DFT code, with a search for lower electronic states (4 atoms): 63 s on 8 vCPUs (Intel Xeon).", "rev-vdW-DF2 single point, with a search for lower electronic states, 4 runs (157 to 161 atoms): 30 to 45 s each on 16 vCPUs (AMD EPYC).", "RPBE single point, with a search for lower electronic states, 4 runs (157 to 161 atoms): 21 to 40 s each on 16 vCPUs (AMD EPYC, Intel Xeon).", "HSE06-D3(BJ) single point, with a search for lower electronic states, 3 runs (157 to 161 atoms): 16 to 18 s each on one H200.", "ωB97M-V single point, with a search for lower electronic states (157 atoms): 28 s on one H100.", "ωB97M-V single point, with a search for lower electronic states (161 atoms): 25 s on one H200.", "r²SCAN+rVV10 force constants by finite differences in the DFT code, 5 runs (157 to 161 atoms): 673 to 3,261 s each on 16 vCPUs (AMD EPYC 9755, Intel Xeon 6975P-C).", "r²SCAN+rVV10 force constants by finite differences in the DFT code (4 atoms): 137 s on 8 vCPUs (Intel Xeon).", "single points on a second search's paths with the learned potential PET-MAD and D3(BJ) (161 atoms): 205 s on 4 vCPUs (AMD EPYC).", "r²SCAN+rVV10 search for saddles and their ends in the DFT code, with the learned potential PET-MAD choosing the steps, 2 runs (161 atoms): 1,007 to 8,505 s each on 16 vCPUs (AMD EPYC).", "rev-vdW-DF2 single points on 2 structures in the DFT code, with a search for lower electronic states (161 atoms): 274 s on 16 vCPUs (AMD EPYC).", "RPBE single points on 2 structures in the DFT code, with a search for lower electronic states (161 atoms): 147 s on 16 vCPUs (AMD EPYC).", "HSE06-D3(BJ) single points on 2 structures in the DFT code, with a search for lower electronic states (161 atoms): 49 s on one H200.", "single points of a molecule or a capped cluster in HSE06-D3(BJ), ωB97M-V, r²SCAN+rVV10, in a triple-zeta basis, in the DFT code, 3 runs (4 to 15 atoms): 5 to 11 s each on 8 vCPUs (AMD EPYC).", "CCSD(T) of a molecule or a capped cluster in a triple-zeta basis, with MP2 in a quadruple-zeta one, in the DFT code, 2 runs (4 to 11 atoms): 11 to 45 s each on 8 vCPUs (Intel Xeon).", "CCSD(T) of a molecule or a capped cluster in a triple-zeta basis, with MP2 in a quadruple-zeta one, in the DFT code (15 atoms): 60 s on 16 vCPUs (Intel Xeon).", "search for open lines to the bond with the learned potential PET-MAD and D3(BJ) (161 atoms): 1,064 s on 16 vCPUs (Intel Xeon).", "search for an intact product with the learned potential PET-MAD and D3(BJ) (161 atoms): 1,378 s on 16 vCPUs (AMD EPYC).", "HSE06-D3(BJ) single point, with a search for lower electronic states (161 atoms): 542 s on 16 vCPUs (Intel Xeon).", "ωB97M-V single point, with a search for lower electronic states (161 atoms): 472 s on 16 vCPUs (AMD EPYC)."]}